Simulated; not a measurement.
{"formula": "Cu2FeSiS4", "space_group": "I-42m", "property": "refractive index and optical absorption", "method": {"name": "r²SCAN by independent particles, moved to HSE06's gap, without excitons, local fields, phonons or spin–orbit coupling", "program": "dft", "known_error": "We have no test on magnets, and in our tests on 54 other crystals with direct gaps over 1.2 eV, it missed the refractive index measured below the gap by 3% on average."}, "notes": ["HSE06 can open a false gap in a magnetic chalcogenide, pnictide or intermetallic compound of V, Cr, Fe, Co or Ni that is really a metal, or make a real gap far too wide: in one of our tests three times the measured one.", "The onsets share the error of HSE06's gap. In our tests on 44 magnetic insulators of 3d metals, HSE06 missed the measured gap, mostly an edge of absorption, by 0.7 eV on average, and was usually too wide.", "The remaining notes are on the crystal's structure and ground state.", "r²SCAN can choose the wrong magnetic order, or give one to a crystal that really has none."], "caution": "Some of these results are doubtful; see the notes after them.", "values": {"refractive_index_at_long_wavelengths": 2.54, "electronic_permittivity": 6.46, "refractive_index_at_589_nm": 2.73, "refractive_index_at_589_nm_by_polarisation": {"across c": 2.7, "along c": 2.79}, "birefringence_at_long_wavelengths": 0.07, "birefringence_at_589_nm": 0.097, "abbe_number": null, "onset_of_direct_absorption_at_1_per_μm_eV": 2.77, "onset_above_band_gap_eV": 0.28, "onset_of_direct_absorption_at_10_per_μm_eV": 3.04, "direct_absorption_at_589_nm_per_μm": 0, "efficiency_of_an_ideal_solar_cell_0.5_μm_thick_by_direct_absorption_percent": 7.2}, "structure": {"cell": {"a": 5.263, "c": 10.304}, "sites": [["Cu", "4d", 0, 0.5, 0.25], ["Fe", "2a", 0, 0, 0], ["Si", "2b", 0, 0, 0.5], ["S", "8i", 0.2349, 0.2349, 0.378]], "relaxed_in": "r²SCAN", "starting_structure": "a calculated one from the Alexandria database"}, "ground_state": {"method": "r²SCAN", "program": "dft", "energy_above_hull_meV_per_atom": 0, "magnetic_order": "antiferromagnetic"}, "notes_on_the_results": {"notes": ["Every transition is moved up by 1.76 eV, which makes the least direct gap 2.63 eV, as in HSE06. The band gap in HSE06 is 2.48 eV, and without phonons nothing is absorbed between the two.", "The transition across r²SCAN's least direct gap is forbidden or nearly so: its Kane energy 2|p|²/m is under 0.01 eV. No transition at that point up to 3.0 eV higher has a mean Kane energy of 1 eV.", "The polarisations' onsets lie close together: their spread, from where one reaches 1 per μm to where all do, is 0.08 eV.", "Up to 10 eV, the mean ε₂, smoothed by 0.1 eV, has peaks of 5.0 at 3.5 eV, 8.5 at 6.4 eV and 7.5 at 7.3 eV.", "The mean index rises by 0.2079 from 656 to 486 nm, for an Abbe number of 8.3, which doesn't count, since the crystal absorbs at or near those wavelengths.", "Sunlight (AM1.5G) offers 6.4 mA/cm² above the band gap of 2.48 eV, of which a film 500 nm thick on a mirror, with no reflection at its front, absorbs 3.6 by direct transitions. With only the radiative loss of a perfect absorber with that gap, a film's efficiency would be 7.2%. That is as uncertain as the absorption near the edge.", "The shift exceeds the gap that it corrects, so the strength of the absorption near the edge is uncertain. Where that absorption is strong, the index is uncertain too, even at long wavelengths. In a magnet one shift for all transitions is crude, and those within an ion's own shell, which colour many such crystals, are missing.", "The order of its spins splits polarisations that the given structure makes alike, so the spread of the onsets is unsure, and the birefringence may owe something to that order.", "The remaining notes are on the crystal's structure and ground state.", "Without a U, the gap in r²SCAN of a compound with moments on an open d shell can be several times too narrow."]}, "run_times": {"this_property": ["HSE06 single point with band energies (16 atoms, 30 k-points, bands at 7 k-points, spin-polarised): 85 s on 16 vCPUs (AMD EPYC).", "r²SCAN single point with independent-particle optics (16 atoms, 128 k-points, 64-point k-mesh for the optics, 149 bands, k·p interpolation between the k-points, spin-polarised): 56 s on 16 vCPUs (AMD EPYC).", "r²SCAN single point with independent-particle optics (16 atoms, 128 k-points, 1 k-point for the optics, 33 empty bands, spin-polarised): 42 s on 16 vCPUs (AMD EPYC).", "Together these used 49 vCPU-minutes."]}}